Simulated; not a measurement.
{"subject": "A step of wet etching: the Si–H bond of Si(SiH₃)₂(OH)–H, attacked in water by H₂SO₅, as an oxidant, with 3 further water molecules", "context": "The cluster is a free molecule that stands for one site of silicon, with no lattice to hold it. The etchant is met in sulfuric acid with H₂O₂. Clusters and etchants are crossed systematically, so this needn't be a workable etch, and one step's rate isn't a film's etch rate.", "cluster_smiles": "O[Si:1]([SiH3])([SiH3])[H:2]", "etchant_smiles": "[OH:3][O:4]S(O)(=O)=O", "numbered_atoms": "1 is the centre, 2 leaves it, and 3 or an atom like it attacks, and parts from 4. Protons on N, O, S and halogens are free to move, so the names are of the starting forms.", "total_charge": 0, "method": {"search": "A learned potential (OrbMol-v2), with a correction for the solvent that we fitted to DFT, searched at random for the complexes, intermediates and saddles, with protons passing directly or by way of the other molecules. It kept only paths on which the named etchant breaks the named bond, though a water may bind the centre too, and which leave the cluster's other bonds whole. So an attack by another of the molecules, on another bond or on a capping group may be faster. Most of that search ran on a quicker network that we taught to copy the potential, which then refined the lowest. A further search sought only a 1,2-shift, in which the oxidant's O binds one end of the bond, and the other end moves on to it as the oxidant splits. All structures are closed shells, so no path by way of radicals, or of the solid's own electrons and holes, was searched.", "structures_and_vibrations": "B3LYP-D4 in PySCF, in a C-PCM continuum of water with SMD's radii (but at least 2 Å for metals), then converged the lowest candidates, followed each saddle downhill to both its ends by relaxations in short steps, and gave the vibrations, by differences of its forces. Its basis is def2-SVP on H to F, and def2-TZVP on heavier atoms without the main groups' f functions, with diffuse functions on N, chalcogens and halogens. Every structure, vibration and energy here is from DFT or beyond. ", "energies": "Final energies are single points by PySCF, in the def2-TZVPD basis with density fitting, in SMD's continuum of water at 25 °C, with SMD18's radii for Br and I and at least 2 Å for each metal. Elements past Kr have def2's scalar-relativistic core potentials, and there is no other relativity, no spin–orbit coupling and no counterpoise correction. The second continuum is C-PCM, with 1.2 times the van der Waals radii (1.32 Å for H, and at least 2.4 Å for metals) and no surface tensions. The values in a vacuum are on the same structures. There most ions with two or more negative charges don't bind their last electrons, which only the basis holds in. CCSD(T) is a composite estimate of its basis limit in a vacuum, with ωB97M-V's solvation energy added: Hartree–Fock in quadruple zeta, MP2's correlation extrapolated from triple and quadruple zeta (both by PySCF), and Psi4's DLPNO-CCSD(T) less its local MP2 in triple zeta, with its normal cut-offs, but for a tight one on pairs and looser ones on triples. The bases are jun-cc-pV(n+d)Z for H, B to F and Al to Cl, cc-pwCVnZ for the d block, and aug-cc-pwCVnZ less its highest diffuse shell for the heavier p block, with core potentials from Cu on. The d block's outer cores and the heavier p block's d shells are correlated, and other cores are frozen. On 14 small reactions of ours, the local approximation was 0.014 eV (0.6% of their mean size) from canonical CCSD(T) on average, and at most 0.04 eV (3%), and bound every complex a little too weakly.", "charges_and_bond_orders": "Charges, Wiberg's bond orders (both in intrinsic atomic orbitals) and frontier levels are ωB97M-V's in SMD. Atoms are numbered by their lines in that point's own structure, and angles are in degrees.", "free_energies": "A free energy adds to each method's energy the zero-point and thermal terms of a rigid rotor and harmonic oscillator, with Grimme's free-rotor entropy for soft modes, at 1 mol/L. Each state is the lowest arrangement that was found for it, with no symmetry number or entropy of conformers, so values are for one bond. Changes of conformer and of hydrogen bonds, the moves of protons away from an intermediate's centre or within the reactants' and products' complexes, and a metal's uptake of water are all taken to be fast.", "barriers_and_rates": "The barrier is the largest rise in free energy along the path, from the separate reactants, their complex, or any intermediate that is reached before that rise's top. B3LYP-D4, with estimated thermal terms, judges which minima off the path are so reached. But where such a minimum seemed deep enough to raise the barrier, and its way in lay within about 30 kJ/mol of that top, ωB97M-V at 25 °C settles it for all methods. Every method's barrier is along the path that is lowest by ωB97M-V, which needn't be its own lowest. Rates are Eyring's, with no tunnelling or recrossing. The continuum is that of pure water at 25 °C at every temperature, which is a rough stand-in for a hot or concentrated bath, and its own entropy is counted in the energy. Bringing molecules together costs a gas's entropy here, so a barrier from the separate reactants probably grows too fast with temperature, by roughly 15 kJ/mol in 100 K, and these rates give no reliable activation energy."}, "known_errors": "These calculations missed their check against measurements, in every method. On 31 measured rates of molecules in water, ωB97M-V's barriers are 13 kJ/mol (17%) off on average, which is over a hundredfold in rate. It orders 49 of 53 clearly different pairs of molecules' rates rightly, but its differences are about as far off as the measured ones are large. Against 19 etch rates of Si, Ge and their compounds, each taken as one site's barrier, it's 27 kJ/mol (30%) off, and orders only 16 of 21 clear pairs rightly, so it doesn't predict selectivities. Its 22 activation energies are 30 kJ/mol (51%) too low on average. No molecule tested an oxidation, fluoride's attack on Si, or any bond of Si or Ge but Si–O, and nothing tested HfO₂, ZrO₂, a low-k film or any III–V compound but AlN. For Si–Si and Si–H bonds, ωB97M-V's barriers are 4 kJ/mol (5%) off on average against five etch rates of silicon, in baths with no oxidant. In our oxidations by peroxides, ωB97M-V is on average 14 kJ/mol (about 12% of the barrier) above CCSD(T) at 100 highest saddles whose O–O is over 1.7 Å, by up to 49, but on average level with it at 292 shorter ones. So a barrier with a long O–O is probably too high, and its choice between two mechanisms with unlike O–O lengths is unreliable. The products' complex is the lowest oxidised form that was found, which may lie further steps beyond the last saddle. In our own tests, three new searches in place of the one, with an earlier and less thorough way of following them up, moved 102 barriers by 4 kJ/mol (6%) on average, 13 of them by over 10, and by at most 26. Converging and vibrating the structures again in a triple-zeta basis on every atom moved 21 smaller cases' barriers by 1.2 kJ/mol (1.4%) on average, and by at most 4. The forces leave out the grid's response. Adding it, on a finer grid, moved 34 structures' free energies by 0.3 kJ/mol on average (0.4% of a typical barrier), and by at most 3.", "separate_reactants": {"about": "The zero of every level is the cluster alone at 1 mol/L, and the etchant together with its waters at 1 mol/L, each in the continuum. That leaves out the coming together of HSO₅⁻ and H₃O⁺ from a dilute bath, whose free energy is +20 kJ/mol by ωB97M-V at 1 mol/L, from three waters round each.", "cluster": {"centre": "Si2", "centre's_charge": 0.7, "centre's_neighbours": [{"atoms": "Si2–H6", "group": "H, which leaves", "length_ang": 1.486, "bond_order": 0.93, "charge": -0.14}, {"atoms": "Si2–O1", "group": "OH", "length_ang": 1.676, "bond_order": 0.74, "charge": -0.91, "hydrogen_bonds_accepted": 0, "angle_from_the_leaving_atom": 104}, {"atoms": "Si2–Si3", "group": "SiH₃", "length_ang": 2.355, "bond_order": 0.96, "charge": 0.35, "angle_from_the_leaving_atom": 110}, {"atoms": "Si2–Si4", "group": "SiH₃", "length_ang": 2.355, "bond_order": 0.96, "charge": 0.35, "angle_from_the_leaving_atom": 109}], "highest_filled_eV": -9.28, "lowest_empty_eV": 0.769}, "etchant_with_its_waters": {"molecules": "HSO₅⁻ + H₃O⁺ + 2 H₂O", "highest_filled_eV": -10.793}}, "mechanism": "oxidation in several steps", "lowest_path_found": [{"point": "the reactants' complex", "molecules": "HSO₅⁻ + Si₃H₈O + H₃O⁺ + 2 H₂O", "free_energy_at_25_C_kJ_per_mol": {"ωB97M-V": 17.6, "PBE0-D3(BJ)": 14.2, "r²SCAN-D4": 15.6, "LC-ωPBE-D3(BJ)": 15.0, "ωB97M-V in C-PCM": 17.9}, "energy_without_thermal_terms_by_ωB97M-V_kJ_per_mol": -41.7, "centre": "Si2", "centre's_charge": 0.67, "centre's_neighbours": [{"atoms": "Si2–H5", "group": "H, which leaves", "length_ang": 1.488, "bond_order": 0.92, "charge": -0.14}, {"atoms": "Si2–O1", "group": "OH", "length_ang": 1.688, "bond_order": 0.71, "charge": -0.86, "hydrogen_bonds_accepted": 1, "angle_from_the_leaving_atom": 106}, {"atoms": "Si2–Si3", "group": "SiH₃", "length_ang": 2.355, "bond_order": 0.97, "charge": 0.35, "angle_from_the_leaving_atom": 108}, {"atoms": "Si2–Si4", "group": "SiH₃", "length_ang": 2.354, "bond_order": 0.98, "charge": 0.37, "angle_from_the_leaving_atom": 109}]}, {"point": "saddle 1", "what": "Between the two ends of its descents, Si2–O6 forms, H15 moves from O14 to O1 and H26 moves from O6 to O13.", "unstable_mode_per_cm": "36i", "that_mode_mostly_changes": ["Si2–O6"], "free_energy_at_25_C_kJ_per_mol": {"ωB97M-V": 59.8, "PBE0-D3(BJ)": 64.3, "r²SCAN-D4": 64.0, "LC-ωPBE-D3(BJ)": 58.7, "ωB97M-V in C-PCM": 67.3}, "energy_without_thermal_terms_by_ωB97M-V_kJ_per_mol": 15.9, "centre": "Si2", "centre's_charge": 0.64, "centre's_neighbours": [{"atoms": "Si2–H5", "group": "H, which leaves", "length_ang": 1.479, "bond_order": 0.95, "charge": -0.12}, {"atoms": "Si2–O1", "group": "OH", "length_ang": 1.726, "bond_order": 0.64, "charge": -0.79, "hydrogen_bonds_accepted": 1, "angle_from_the_leaving_atom": 100}, {"atoms": "Si2–Si3", "group": "SiH₃", "length_ang": 2.355, "bond_order": 0.97, "charge": 0.38, "angle_from_the_leaving_atom": 113}, {"atoms": "Si2–Si4", "group": "SiH₃", "length_ang": 2.356, "bond_order": 0.97, "charge": 0.39, "angle_from_the_leaving_atom": 113}, {"atoms": "Si2–O6", "group": "OH(O)", "length_ang": 3.214, "bond_order": 0, "charge": -0.42, "hydrogen_bonds_accepted": 0, "angle_from_the_leaving_atom": 78}], "other_changing_bonds": [{"atoms": "O1–H15", "length_ang": 1.322, "bond_order": 0.31}, {"atoms": "O14–H15", "length_ang": 1.111, "bond_order": 0.51}]}, {"point": "intermediate 1", "what": "an adduct", "molecules": "Si₃H₉SO₆⁻ + H₃O⁺ + 2 H₂O", "free_energy_at_25_C_kJ_per_mol": {"ωB97M-V": 36.5, "PBE0-D3(BJ)": 39.7, "r²SCAN-D4": 36.3, "LC-ωPBE-D3(BJ)": 37.1, "ωB97M-V in C-PCM": 39.1}, "energy_without_thermal_terms_by_ωB97M-V_kJ_per_mol": -8.7, "centre": "Si2", "centre's_charge": 0.61, "centre's_neighbours": [{"atoms": "Si2–H5", "group": "H, which leaves", "length_ang": 1.477, "bond_order": 0.93, "charge": -0.13}, {"atoms": "Si2–O1", "group": "OH₂", "length_ang": 2.384, "bond_order": 0.17, "charge": -0.75, "hydrogen_bonds_accepted": 0, "angle_from_the_leaving_atom": 78}, {"atoms": "Si2–Si3", "group": "SiH₃", "length_ang": 2.344, "bond_order": 0.97, "charge": 0.38, "angle_from_the_leaving_atom": 116}, {"atoms": "Si2–Si4", "group": "SiH₃", "length_ang": 2.349, "bond_order": 0.96, "charge": 0.39, "angle_from_the_leaving_atom": 117}, {"atoms": "Si2–O6", "group": "O(O)", "length_ang": 1.778, "bond_order": 0.55, "charge": -0.51, "hydrogen_bonds_accepted": 1, "angle_from_the_leaving_atom": 101}], "imaginary_modes_counted_as_real_per_cm": ["26i"]}, {"point": "saddle 2", "what": "Between the two ends of its descents, H5–O6 forms, Si2–H5 breaks, O6–O7 breaks, H22 moves from O1 to O12 and H23 moves from O13 to O9.", "unstable_mode_per_cm": "526i", "that_mode_mostly_changes": ["H5–O6", "O6–O7"], "free_energy_at_25_C_kJ_per_mol": {"ωB97M-V": 119.4, "PBE0-D3(BJ)": 104.1, "r²SCAN-D4": 76.1, "LC-ωPBE-D3(BJ)": 132.4, "ωB97M-V in C-PCM": 119.5}, "energy_without_thermal_terms_by_ωB97M-V_kJ_per_mol": 70.4, "centre": "Si2", "centre's_charge": 0.76, "centre's_neighbours": [{"atoms": "Si2–H5", "group": "H, which leaves", "length_ang": 1.582, "bond_order": 0.61, "charge": -0.17}, {"atoms": "Si2–O1", "group": "OH₂", "length_ang": 1.847, "bond_order": 0.45, "charge": -0.72, "hydrogen_bonds_accepted": 0, "angle_from_the_leaving_atom": 161}, {"atoms": "Si2–Si3", "group": "SiH₃", "length_ang": 2.351, "bond_order": 0.94, "charge": 0.35, "angle_from_the_leaving_atom": 93}, {"atoms": "Si2–Si4", "group": "SiH₃", "length_ang": 2.349, "bond_order": 0.94, "charge": 0.35, "angle_from_the_leaving_atom": 95}, {"atoms": "Si2–O6", "group": "O(O)", "length_ang": 1.742, "bond_order": 0.6, "charge": -0.51, "hydrogen_bonds_accepted": 1, "angle_from_the_leaving_atom": 67}], "other_changing_bonds": [{"atoms": "O1–H22", "length_ang": 1.025, "bond_order": 0.65}, {"atoms": "H5–O6", "length_ang": 1.835, "bond_order": 0.15}, {"atoms": "O6–O7", "length_ang": 1.638, "bond_order": 0.74}, {"atoms": "O9–H23", "length_ang": 1.523, "bond_order": 0.18}, {"atoms": "O12–H22", "length_ang": 1.548, "bond_order": 0.18}, {"atoms": "O13–H23", "length_ang": 1.033, "bond_order": 0.63}]}, {"point": "the products' complex", "molecules": "Si₃H₈O₂ + HSO₄⁻ + H₃O⁺ + 2 H₂O", "free_energy_at_25_C_kJ_per_mol": {"ωB97M-V": -427.5, "PBE0-D3(BJ)": -429.7, "r²SCAN-D4": -422.1, "LC-ωPBE-D3(BJ)": -434.4, "ωB97M-V in C-PCM": -430.5}, "energy_without_thermal_terms_by_ωB97M-V_kJ_per_mol": -488.9, "centre": "Si2", "centre's_charge": 1.07, "centre's_neighbours": [{"atoms": "Si2–H5", "group": "H(O), which leaves", "length_ang": 2.336, "bond_order": 0, "charge": 0.39}, {"atoms": "Si2–O1", "group": "OH", "length_ang": 1.684, "bond_order": 0.67, "charge": -0.86, "hydrogen_bonds_accepted": 1}, {"atoms": "Si2–Si3", "group": "SiH₃", "length_ang": 2.357, "bond_order": 0.93, "charge": 0.33}, {"atoms": "Si2–Si4", "group": "SiH₃", "length_ang": 2.353, "bond_order": 0.94, "charge": 0.35}, {"atoms": "Si2–O6", "group": "OH", "length_ang": 1.655, "bond_order": 0.77, "charge": -0.86, "hydrogen_bonds_accepted": 1}]}], "barrier": {"at_25_C_kJ_per_mol": {"ωB97M-V": 119.4, "PBE0-D3(BJ)": 104.1, "r²SCAN-D4": 76.1, "LC-ωPBE-D3(BJ)": 132.4, "ωB97M-V in C-PCM": 119.5}, "range_over_the_methods_kJ_per_mol": 56.3, "that_range_as_percent_of_ωB97M-V's_barrier": 47, "by_ωB97M-V_it_runs": "from the separate reactants to saddle 2", "its_parts_by_ωB97M-V_kJ_per_mol": {"energy_in_a_vacuum": 23.7, "the_continuum": 46.7, "zero_point_energy": -2.2, "thermal_enthalpy": 1.6, "minus_T_times_entropy": 49.7}, "the_same_rise_by_the_structures'_B3LYP-D4_kJ_per_mol": 100.5}, "rates": [{"celsius": 25, "barrier_by_ωB97M-V_kJ_per_mol": 119.4, "log10_of_the_rate_per_second_with_1_mol_per_L_of_etchant_with_its_parts_together": {"ωB97M-V": -8.1, "PBE0-D3(BJ)": -5.4, "r²SCAN-D4": -0.5, "LC-ωPBE-D3(BJ)": -10.4, "ωB97M-V in C-PCM": -8.1}}, {"celsius": 80, "barrier_by_ωB97M-V_kJ_per_mol": 129.4, "log10_of_the_rate_per_second_with_1_mol_per_L_of_etchant_with_its_parts_together": {"ωB97M-V": -6.3, "PBE0-D3(BJ)": -4.0, "r²SCAN-D4": 0.1, "LC-ωPBE-D3(BJ)": -8.2, "ωB97M-V in C-PCM": -6.3}}, {"celsius": 130, "barrier_by_ωB97M-V_kJ_per_mol": 138.5, "log10_of_the_rate_per_second_with_1_mol_per_L_of_etchant_with_its_parts_together": {"ωB97M-V": -5.0, "PBE0-D3(BJ)": -3.0, "r²SCAN-D4": 0.6, "LC-ωPBE-D3(BJ)": -6.7, "ωB97M-V in C-PCM": -5.0}}], "another_path": {"mechanism": "oxidation in one step", "points": ["the reactants' complex", {"point": "saddle 3", "what": "Between the two ends of its descents, Si2–O6 forms, H5–O6 forms, Si2–H5 breaks, O6–O7 breaks, H22 moves from O6 to O12 and H26 moves from O13 to O11.", "unstable_mode_per_cm": "816i", "that_mode_mostly_changes": ["H5–O6"], "free_energy_at_25_C_kJ_per_mol": {"ωB97M-V": 124.3, "PBE0-D3(BJ)": 92.3, "r²SCAN-D4": 61.2, "LC-ωPBE-D3(BJ)": 141.5, "ωB97M-V in C-PCM": 133.0}, "energy_without_thermal_terms_by_ωB97M-V_kJ_per_mol": 72.0, "centre": "Si2", "centre's_charge": 0.71, "centre's_neighbours": [{"atoms": "Si2–H5", "group": "H, which leaves", "length_ang": 1.582, "bond_order": 0.62, "charge": -0.06}, {"atoms": "Si2–O1", "group": "OH", "length_ang": 1.663, "bond_order": 0.77, "charge": -0.86, "hydrogen_bonds_accepted": 1, "angle_from_the_leaving_atom": 107}, {"atoms": "Si2–Si3", "group": "SiH₃", "length_ang": 2.35, "bond_order": 0.97, "charge": 0.41, "angle_from_the_leaving_atom": 105}, {"atoms": "Si2–Si4", "group": "SiH₃", "length_ang": 2.354, "bond_order": 0.96, "charge": 0.4, "angle_from_the_leaving_atom": 103}, {"atoms": "Si2–O6", "group": "OH(O)", "length_ang": 2.825, "bond_order": 0.1, "charge": -0.41, "hydrogen_bonds_accepted": 0, "angle_from_the_leaving_atom": 21}], "other_changing_bonds": [{"atoms": "H5–O6", "length_ang": 1.465, "bond_order": 0.25}, {"atoms": "O6–O7", "length_ang": 1.746, "bond_order": 0.63}, {"atoms": "O11–H26", "length_ang": 1.523, "bond_order": 0.18}, {"atoms": "O13–H26", "length_ang": 1.027, "bond_order": 0.64}]}, "the products' complex"], "barrier_at_25_C_kJ_per_mol": {"ωB97M-V": 124.3, "PBE0-D3(BJ)": 92.3, "r²SCAN-D4": 61.2, "LC-ωPBE-D3(BJ)": 141.5, "ωB97M-V in C-PCM": 133.0}}, "net_reaction": {"about": "That bond's reaction with the neutral reagent, between separate molecules in the continuum with no explicit water, each at 1 mol/L but for water, which is pure. The path's own products may differ from these, as by taking up water. Against eight measured equilibria, ωB97M-V's net reactions are 28 kJ/mol (109%) too favourable for the four in which HF replaces a borate's OH, and 6 (47%) off on average for the rest.", "smiles": "O=S(=O)(O)OO + O[SiH]([SiH3])[SiH3] >> O=S(=O)(O)O + O[Si](O)([SiH3])[SiH3]", "free_energy_at_25_C_kJ_per_mol": {"ωB97M-V": -453.2, "PBE0-D3(BJ)": -445.1, "r²SCAN-D4": -440.5, "LC-ωPBE-D3(BJ)": -456.9, "CCSD(T)": -461.5, "ωB97M-V in C-PCM": -449.9}, "energy_without_thermal_terms_by_ωB97M-V_kJ_per_mol": -461.0}, "other_saddles_or_held_points": {"about": "These are the structures' own B3LYP-D4 energies, with no thermal terms, above the reactants' complex. None is on the paths above.", "list": [{"between": ["the reactants' complex", "an adduct"], "is_a_saddle": true, "energy_kJ_per_mol": 64.7, "changing_bonds_ang": ["Si–O 3.07"]}]}, "starts_in_the_search": 12868, "series": ["Si–H, with OH or SiH₃ on the centre, in which what changes is the number of SiH₃ groups on the centre", "M(OH)–H with two M′H₃ groups, in which what changes is the elements M and M′", "Si(SiH₃)(OH)R–H, in which what changes is the group R on the centre", "Si(SiH₃)₂(OH)–H with each etchant"], "structures_ang": {"the separate cluster": ["O -0.884 -1.201 -1.616", "Si -0.354 0.138 -0.758", "Si -1.498 0.364 1.288", "Si 1.972 0.069 -0.392", "H -0.777 -2.074 -1.207", "H -0.682 1.289 -1.640", "H -1.045 1.600 1.982", "H -2.969 0.446 1.080", "H -1.213 -0.800 2.169", "H 2.719 -0.046 -1.674", "H 2.406 1.311 0.303", "H 2.326 -1.096 0.463"], "the reactants' complex": ["O 1.442 -0.031 -1.008", "Si 0.692 1.046 -2.071", "Si -1.560 0.453 -2.420", "Si 0.908 3.261 -1.307", "H 1.411 0.904 -3.366", "O -1.958 0.387 1.638", "O -0.686 0.767 1.089", "S 0.452 0.909 2.290", "O 0.464 -0.364 2.997", "O 1.615 1.140 1.441", "O 0.057 2.031 3.109", "O 0.545 -2.347 -0.277", "O -1.955 -2.078 0.511", "O 1.649 -2.622 1.981", "H 1.632 0.337 -0.111", "H -2.443 0.956 -1.339", "H -1.703 -1.026 -2.500", "H -2.012 1.042 -3.710", "H 2.309 3.551 -0.902", "H 0.539 4.170 -2.426", "H 0.006 3.535 -0.161", "H -2.033 -0.544 1.290", "H 1.315 -1.808 2.426", "H 1.046 -2.502 0.624", "H 0.873 -1.451 -0.632", "H -0.430 -2.246 -0.036", "H -2.606 -2.139 -0.209", "H -2.182 -2.800 1.121", "H 2.615 -2.531 1.957"], "saddle 1": ["O -2.555 -1.515 -1.722", "Si -1.422 -0.660 -0.741", "Si 0.429 -2.071 -0.382", "Si -2.542 -0.031 1.233", "H -1.120 0.485 -1.626", "O 0.227 1.296 1.203", "O 1.089 0.893 0.121", "S 1.819 2.217 -0.574", "O 0.747 3.083 -1.021", "O 2.644 2.807 0.475", "O 2.555 1.535 -1.619", "O 3.973 1.165 2.298", "O 1.580 0.199 3.161", "O -3.012 -1.214 -4.093", "H -2.792 -1.342 -3.011", "H 1.502 -1.834 -1.381", "H 0.975 -1.900 0.986", "H -0.034 -3.479 -0.523", "H -1.798 -0.464 2.440", "H -2.786 1.432 1.288", "H -3.866 -0.716 1.242", "H 3.598 1.793 1.642", "H -2.212 -1.422 -4.614", "H 1.570 -0.760 3.012", "H 4.454 1.717 2.933", "H 0.711 0.883 1.991", "H 2.500 0.489 2.928", "H -3.233 -0.280 -4.275", "H -3.002 -2.305 -1.373"], "intermediate 1": ["O -2.880 -0.020 -1.621", "Si -0.641 0.181 -0.826", "Si -1.793 1.000 1.045", "Si -0.591 -2.137 -1.201", "H -0.622 1.059 -2.013", "O 1.057 0.278 -0.308", "O 1.373 1.667 0.012", "S 2.650 2.185 -0.917", "O 3.773 1.321 -0.541", "O 2.261 2.028 -2.299", "O 2.747 3.541 -0.424", "O 4.158 0.350 1.837", "O 2.020 -0.842 1.965", "O -4.516 -1.934 -0.613", "H -2.945 -0.079 -2.586", "H -2.888 0.070 1.424", "H -0.874 1.130 2.207", "H -2.389 2.333 0.766", "H 0.739 -2.718 -0.878", "H -1.613 -2.800 -0.350", "H -0.902 -2.422 -2.626", "H 4.074 0.809 0.938", "H -3.986 -2.520 -0.048", "H 3.208 -0.184 1.975", "H 4.230 1.046 2.515", "H 1.575 -0.502 1.145", "H 1.462 -0.554 2.706", "H -5.192 -1.569 -0.020", "H -3.493 -0.714 -1.264"], "saddle 2": ["O -1.184 0.959 -0.416", "Si -0.542 0.240 1.160", "Si 0.057 2.301 2.120", "Si -2.582 -0.703 1.846", "H 0.330 -0.594 2.183", "O 0.638 -0.778 0.383", "O 0.707 -0.865 -1.251", "S 2.167 -0.458 -1.763", "O 3.107 -1.449 -1.202", "O 2.016 -0.567 -3.201", "O 2.456 0.886 -1.278", "O 0.392 2.697 -1.455", "O 2.161 -2.788 0.720", "O -2.111 -0.694 -2.176", "H -1.567 0.326 -1.116", "H 1.489 2.599 1.840", "H -0.097 2.178 3.596", "H -0.754 3.460 1.660", "H -3.783 0.011 1.334", "H -2.633 -0.701 3.333", "H -2.664 -2.119 1.391", "H -0.609 1.660 -0.891", "H 2.668 -2.387 -0.085", "H 1.220 2.165 -1.499", "H 0.188 2.940 -2.372", "H 1.397 -2.122 0.805", "H 1.791 -3.654 0.460", "H -1.385 -1.335 -2.262", "H -2.871 -1.210 -1.864"], "the products' complex": ["O 0.765 1.849 0.294", "Si -0.820 1.573 -0.201", "Si -1.042 2.165 -2.472", "Si -2.308 2.615 1.294", "H -0.689 -0.707 -0.692", "O -1.027 -0.058 -0.011", "O -1.098 -1.520 2.180", "S 0.152 -2.503 2.249", "O 1.344 -1.650 2.403", "O 0.176 -3.248 0.989", "O -0.110 -3.316 3.417", "O -0.004 -2.016 -1.460", "O 2.553 -1.154 -1.631", "O 2.463 -0.097 0.659", "H 1.138 2.745 0.276", "H -0.671 3.592 -2.663", "H -2.447 1.971 -2.917", "H -0.148 1.317 -3.304", "H -2.121 2.061 2.661", "H -2.050 4.079 1.325", "H -3.711 2.385 0.861", "H -1.069 -0.932 1.361", "H -0.526 -2.490 -2.125", "H 1.647 -1.547 -1.713", "H 0.036 -2.599 -0.664", "H 3.172 -1.899 -1.695", "H 2.539 -0.563 -0.273", "H 2.018 -0.737 1.308", "H 1.836 0.686 0.542"], "saddle 3": ["O 1.355 -0.803 0.039", "Si 1.272 0.547 -0.927", "Si 1.352 -0.127 -3.176", "Si 2.693 2.277 -0.198", "H -0.168 1.170 -0.726", "O -1.305 0.926 0.166", "O -2.693 0.746 1.210", "S -2.233 0.024 2.533", "O -1.057 0.723 3.052", "O -3.408 0.132 3.383", "O -1.918 -1.380 2.200", "O -2.269 -0.993 -1.585", "O -0.783 -2.296 0.110", "O 1.439 -0.337 2.590", "H 1.449 -0.637 1.039", "H 2.660 -0.764 -3.471", "H 1.171 1.072 -4.034", "H 0.255 -1.096 -3.432", "H 4.108 1.835 -0.289", "H 2.478 3.457 -1.073", "H 2.369 2.626 1.208", "H -1.710 0.324 -0.518", "H 0.560 0.067 2.788", "H -2.009 -0.976 -2.521", "H -3.220 -1.189 -1.575", "H -1.218 -1.941 0.969", "H 0.102 -1.801 0.037", "H -1.365 -1.926 -0.633", "H 2.092 0.337 2.834"]}, "run_times": ["search by a learned potential (OrbMol-v2) plus a model of solvation, 2 runs (29 atoms): 256 to 676 s each on 32 vCPUs (AMD EPYC).", "convergence of saddles, with the descents to their ends, by B3LYP-D4 in C-PCM water, in PySCF, 3 runs (29 atoms): 911 to 2,998 s each on 16 vCPUs (AMD EPYC).", "relaxation of the lowest candidates by B3LYP-D4 in C-PCM water, in PySCF, 5 runs (29 atoms): 168 to 937 s each on 16 vCPUs (AMD EPYC, Intel Xeon).", "vibrations by B3LYP-D4 in C-PCM water, in PySCF, 7 runs (29 atoms): 639 to 930 s each on 32 vCPUs (AMD EPYC, Intel Xeon).", "def2-TZVPD single points in PySCF, in four functionals in SMD water, and in ωB97M-V also in C-PCM and a vacuum, 6 runs (29 atoms): 679 to 995 s each on 8 vCPUs (AMD EPYC).", "search by a learned potential (OrbMol-v2) plus a model of solvation, 5 runs (12 to 17 atoms): 17 to 750 s each on 16 vCPUs (AMD EPYC, Intel Xeon).", "relaxation of the lowest candidates by B3LYP-D4 in C-PCM water, in PySCF, 4 runs (7 to 13 atoms): 51 to 125 s each on 4 vCPUs (AMD EPYC).", "vibrations by B3LYP-D4 in C-PCM water, in PySCF, 4 runs (7 to 13 atoms): 86 to 368 s each on 4 vCPUs (AMD EPYC).", "relaxation of the lowest candidates by B3LYP-D4 in C-PCM water, in PySCF, 2 runs (17 atoms): 199 to 1,300 s each on 8 vCPUs (AMD EPYC).", "vibrations by B3LYP-D4 in C-PCM water, in PySCF, 2 runs (17 atoms): 233 to 281 s each on 16 vCPUs (AMD EPYC).", "def2-TZVPD single points in PySCF, in four functionals in SMD water, and in ωB97M-V also in C-PCM and a vacuum, 6 runs (7 to 17 atoms): 83 to 347 s each on 4 vCPUs (AMD EPYC).", "search by a learned potential (OrbMol-v2) plus a model of solvation, 2 runs (7 to 8 atoms): 141 to 193 s each on 4 vCPUs (AMD EPYC)."]}